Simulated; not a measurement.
{"formula": "ZnCoTe3O8", "space_group": "C2", "property": "orbital make-up of the electronic states", "method": {"name": "r²SCAN+U (U = 2.3 eV on Co), with Löwdin's projections of the states", "program": "our DFT code", "known_error": "In our tests on eleven compounds of Cr to Ni, VASP's U, which acts on other orbitals than our DFT code's, gave the d states 1 to 9 points more of the valence edge, in one made the lowest empty state another band's, and moved the d states' centre up by up to 0.4 eV and the anion's p down by up to 0.6 in the five where those were compared, while another choice of orbitals often changes a share by 10 to 60% of itself."}, "notes": ["Our DFT code projects the states on free atoms' orbitals, made orthogonal by Löwdin's method, and our own script averages over energy, so counts and shares are approximate.", "A shell's centre is the mean energy of the middle 80% of its filled states, over all its element's atoms, and its marks are the means around their 10% and 90% points. Its count includes its share of the bonds, so a formally empty shell has one too.", "What a shell has below the lowest energy that is counted, as in the 2s bands of N, O and F, is left out, so its count can be short.", "In our tests against measurement (in arXiv:1505.05245 and arXiv:2007.11150), r²SCAN put the d states of Zn and Cd 1.6 to 3.2 eV too high.", "Energies are from the valence-band top, and states are counted down to −12 eV, or −17 for Zn 3d and Te 5s. A shell may have gaps between its marks, so its centre is a mean and needn't be a level. Weight in a distant band can pull a mark far out, and the centre too.", "The U lowers the filled states of the shell that it acts on and raises the empty ones, so these figures depend on its size.", "The shares of the highest filled and the lowest empty state are means over any states that are degenerate with them. Those within 0.3 eV can differ, since a flatter band nearby can outweigh that state.", "The rest of the states lies in shells that aren't named, such as most elements' outer s, or in no orbital, as between the atoms. Most metals' empty p shells aren't projected on, so their neighbours' counts and shares take in part of that weight.", "These states are calculated without spin–orbit coupling, which would split Te 5p.", "The remaining notes are on the crystal's structure and ground state.", "In our tests on oxides, the gap in r²SCAN with a U missed measured ones by 0.5 eV on average, and was about as often too wide as too narrow.", "r²SCAN+U can choose the wrong magnetic order, or give one to a crystal that really has none."], "caution": "The crystal's structure or ground state is in some doubt; see the notes after the results.", "structure": {"cell": {"a": 12.734, "b": 5.203, "c": 11.71, "beta": 99.25}, "sites": [["Zn", "4c", 0.2284, 0, 0.0956], ["Co", "4c", 0.2284, 0.5843, 0.5997], ["Te", "2a", 0, 0.651, 0], ["Te", "2b", 0, 0.9392, 0.5], ["Te", "4c", 0.1358, 0.5923, 0.306], ["Te", "4c", 0.1369, 0.9879, 0.8026], ["O", "4c", 0.0798, 0.7145, 0.6059], ["O", "4c", 0.0807, 0.8765, 0.1046], ["O", "4c", 0.113, 0.6774, 0.8888], ["O", "4c", 0.1142, 0.905, 0.3911], ["O", "4c", 0.1945, 0.4114, 0.4405], ["O", "4c", 0.2006, 0.1641, 0.9374], ["O", "4c", 0.2364, 0.2711, 0.7146], ["O", "4c", 0.2383, 0.2971, 0.2206]], "relaxed_in": "r²SCAN+U (U = 2.3 eV on Co)", "starting_structure": "a calculated one from the Materials Project"}, "values": {"filled_shells": {"Zn 3d": {"electrons_per_atom": 9.9, "centre_eV": -4.61, "lower_mark_eV": -5.8, "upper_mark_eV": -2.6}, "Co 3d": {"electrons_per_atom": 7.2, "centre_eV": -2.35, "lower_mark_eV": -5.1, "upper_mark_eV": -0.2}, "Te 5s": {"electrons_per_atom": 1.4, "centre_eV": -8.69, "lower_mark_eV": -11.1, "upper_mark_eV": -1.5}, "Te 5p": {"electrons_per_atom": 1.9, "centre_eV": -4.59, "lower_mark_eV": -6.8, "upper_mark_eV": -1.4}, "O 2p": {"electrons_per_atom": 5.1, "centre_eV": -3.27, "lower_mark_eV": -6.7, "upper_mark_eV": -1.0}}, "shares_within_0.3_eV_of_the_valence_band_top_percent": {"Co 3d": 63, "O 2p": 31, "Te 5p": 3, "Te 5s": 1, "the rest": 2}, "shares_within_0.3_eV_of_the_conduction_band_bottom_percent": {"Te 5p": 48, "O 2p": 17, "Co 3d": 16, "Te 5s": 2, "the rest": 17}, "shares_of_the_highest_filled_state_percent": {"Co 3d": 60, "O 2p": 35, "Te 5p": 3, "Te 5s": 1, "the rest": 1}, "shares_of_the_lowest_empty_state_percent": {"Te 5p": 47, "Co 3d": 19, "O 2p": 17, "Te 5s": 2, "the rest": 15}}, "ground_state": {"method": "r²SCAN+U", "program": "our DFT code", "energy_above_hull_meV_per_atom": 0, "magnetic_order": "antiferromagnetic"}, "notes_on_the_results": {"notes": ["The remaining notes are on the crystal's structure and ground state.", "The electrons with a U may settle in several states, and this is the lowest that a search found in this cell."]}, "run_times": {"this_property": ["Our DFT code, r²SCAN+U single point with density of states (52 atoms, 75 k-points, 605-point k-mesh for the density of states, spin-polarised): 18 min on 16 vCPUs (AMD EPYC)."]}}